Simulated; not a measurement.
{"formula": "Li3Mg2PuO6", "space_group": "C2/m", "property": "magnetic ground state among collinear orders", "method": {"name": "r²SCAN", "program": "dft", "known_error": "On compounds of Ce, Yb and the actinides in our tests, it told rightly whether a magnet has a net moment or is an antiferromagnet in 29 of 41, and gave moments to 30 of 43 that have no magnetic order."}, "notes": ["The moments are spins alone, and a site's is that within a sphere whose radius is about 0.4 of its atom's shortest bond.", "A label such as O1 counts that element's sites, in the structure's order.", "The values with spin–orbit coupling rest on a further run, with no atom moved and the spins started along c. All the others leave it out. A small change in an actinide's spin doesn't show that the coupling matters little.", "A partly filled 5f shell has several states in r²SCAN, and a calculation can end in one that is up to 0.1 eV per atom above the lowest, with another gap and another ranking of the magnetic orders.", "The moments on plutonium are the spins alone, without the orbital moment, which opposes the spin and is usually as large or larger. The real moments on plutonium, and their order, may be quite different, or they may vanish.", "r²SCAN puts the filled 5f levels of plutonium too high and the empty ones too low, so the real gap may be much wider than r²SCAN's, as it was by 1.5 to 2 eV in our tests of three dioxides."], "caution": "Some of these results are doubtful; see the notes after them.", "structure": {"cell": {"a": 5.307, "b": 9.363, "c": 5.166, "beta": 108.06}, "sites": [["Li", "2a", 0, 0, 0], ["Li", "4g", 0, 0.3082, 0], ["Mg", "4h", 0, 0.1678, 0.5], ["Pu", "2d", 0, 0.5, 0.5], ["O", "4i", 0.2344, 0, 0.7269], ["O", "8j", 0.2419, 0.3313, 0.7351]], "relaxed_in": "r²SCAN", "starting_structure": "a calculated one from the Alexandria database"}, "values": {"magnetic_order": "antiferromagnetic", "kind_of_order_is_decided_in_this_method": true, "net_moment_μB_per_formula_unit": 0.0, "site_moments_μB": {"Pu": [2.71, -2.71], "O1": [0.04, -0.04]}, "with_spin_orbit": {"sizes_of_spin_moments_μB": {"Pu": 2.51}}, "without_it_on_the_same_k_points": {"sizes_of_spin_moments_μB": {"Pu": 2.71}}, "list_of_orders": [{"order": "the ground state's order (spins opposed in all of the Pu–Pu pairs at 5.17 Å, all at 5.31 Å and half at 5.38 Å)", "energy_meV_per_magnetic_atom": -0.7}, {"order": "spins opposed in none of the Pu–Pu pairs at 5.17 Å, all at 5.31 Å and half at 5.38 Å", "energy_meV_per_magnetic_atom": -0.4}, {"order": "spins opposed in all of the Pu–Pu pairs at 5.17 Å, none at 5.31 Å and none at 5.38 Å", "energy_meV_per_magnetic_atom": -0.3}, {"order": "spins opposed in all of the Pu–Pu pairs at 5.17 Å, none at 5.31 Å and all at 5.38 Å", "energy_meV_per_magnetic_atom": -0.2}, {"order": "parallel spins", "energy_meV_per_magnetic_atom": 0}]}, "ground_state": {"method": "r²SCAN", "program": "dft", "energy_above_hull_meV_per_atom": 52}, "notes_on_the_results": {"notes": ["By their coarse meshes of k-points, the list's energies can be several meV off.", "The lowest orders that were compared lie within 1 meV per magnetic atom of each other, so in this method the crystal would order only below about 10 K, if at all, unless other pairs of spins couple more strongly.", "Spins are opposed in all of the Pu–Pu pairs at 5.17 Å and in all at 5.31 Å. The spins form alternating (1 1 −1) layers, 3.9 Å apart.", "This is the lowest state found from seven collinear starts. The list's distances and energies, per Pu, are from rougher runs with fewer k-points, on the structure relaxed from parallel spins. With the full k-points, and relaxed only where that promised a gain, this state lies 0.7 meV per Pu below parallel spins. Relaxing this order promised next to no gain, so its structure is the one to which the parallel start relaxed. The list leaves out further states, from +0.1 up."]}}